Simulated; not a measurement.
{"formula": "Sr6P3N", "space_group": "R-3", "property": "electronic permittivity and Born charges", "method": {"name": "HSE06 perturbation theory, with the ions held, on the structure from r²SCAN+rVV10", "program": "dft", "known_error": "In our tests of HSE06 on 19 crystals without moments, the electronic permittivity was typically 2% from the measured one, and at worst 35% too low."}, "notes": ["The indices and the reflectance, at normal incidence, hold well below the gap and above the vibrations, and the polarisability is by Clausius and Mossotti's relation. A single permittivity is a mean over directions, and the single index and the reflectance follow from the mean electronic permittivity. The principal indices are listed lowest first, and the birefringence is their spread.", "Tensors have x along a and y in the plane of a and b, and a Born tensor is that of the atom at its site's listed position, with a row for each direction of the field. An element's sites are numbered in the structure's order.", "The structure's stability wasn't tested in HSE06.", "The remaining notes are on the crystal's structure and ground state.", "The gap in r²SCAN+rVV10 is typically 20 to 30% too narrow, by our tests."], "caution": "Some of these results are doubtful; see the notes after them.", "values": {"electronic_permittivity": 5.72, "refractive_index": 2.39, "principal_refractive_indices": [2.378, 2.398, 2.398], "birefringence": 0.02, "reflectance_below_the_gap": 0.168, "electronic_polarisability_Å3_per_formula_unit": 45.6, "electronic_permittivity_tensor": [[5.75, 0, 0], [0, 5.75, 0], [0, 0, 5.66]], "born_charges_e": [{"site": "Sr1", "mean": 1.94, "tensor": [[1.88, 0.16, -0.09], [0.19, 1.94, -0.04], [-0.03, -0.22, 1.98]]}, {"site": "Sr2", "mean": 2.04, "tensor": [[2.16, -0.06, 0.21], [-0.06, 2.21, -0.41], [0.16, -0.23, 1.75]]}, {"site": "P", "mean": -2.88, "tensor": [[-2.91, -0.05, 0.03], [-0.05, -2.95, -0.07], [0.02, 0, -2.77]]}, {"site": "N1", "mean": -3.49, "tensor": [[-3.52, 0.04, 0], [-0.04, -3.52, 0], [0, 0, -3.44]]}, {"site": "N2", "mean": -3.11, "tensor": [[-3.5, 0.05, 0], [-0.05, -3.5, 0], [0, 0, -2.33]]}]}, "structure": {"cell": {"a": 12.554, "c": 13.721}, "sites": [["Sr", "18f", 0.0308, 0.1982, 0.4008], ["Sr", "18f", 0.0307, 0.186, 0.8943], ["P", "18f", 0.0477, 0.2708, 0.1898], ["N", "3a", 0, 0, 0], ["N", "3b", 0, 0, 0.5]], "relaxed_in": "r²SCAN+rVV10", "starting_structure": "a calculated one from the Open Quantum Materials Database"}, "ground_state": {"method": "r²SCAN+rVV10", "program": "dft", "energy_above_hull_meV_per_atom": 55, "magnetic_order": "none"}, "notes_on_the_results": {"notes": ["Where the gap without exact exchange is narrow or closed, as it is here, HSE06's electronic permittivity can be far off."]}, "run_times": {"this_property": ["HSE06 single point (20 atoms, 3×3×3 k-mesh): 46 s on 16 vCPUs (Intel Xeon).", "HSE06 DFPT permittivity and Born charges with their ground state (20 atoms, 3×3×3 k-mesh, further k-points of its own for the field's response): 93 s on 32 vCPUs (AMD EPYC).", "Together these used 62 vCPU-minutes."]}}